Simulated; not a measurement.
{"film": "amorphous Ga–Zn oxide (Ga:Zn = 1:2)", "defect": "one H in an oxygen vacancy", "method": "Plane-wave PAW DFT in VASP 6.6.1, with the potentials In_d, Ga_d_GW, Zn, O and H, at 450 eV, in a periodic amorphous cell of about 72 metal atoms, made self-consistent at the one k-point (¼, ¼, ¼). Each run begins with a rough one in PBEsol, which in a charged cell gives a BRMIX warning, as it starts from neutral atoms. Every run is a single point at a structure that r²SCAN relaxed in our DFT code, in a cell that a learned potential had quenched. A defect's structure is a minimum from a search about one site. It needn't be the lowest there, nor its charge the stable one. The cell has one defect for about 100 O, and a uniform background cancels any charge. Its O are matched to the perfect film's by the least movement, which also names any vacant site, and a distance from the defect is from the nearest of that site and its H. r²SCAN and LAK are meta-GGAs, and HSE06 is a screened hybrid. A hyperfine coupling, as ESR or ENDOR sees it, is between the cell's one unpaired electron and a nucleus, with the atoms at rest, scalar relativity and no spin–orbit coupling. It has an isotropic (Fermi contact) part and a dipolar one, and its principal values include both. The core's polarisation is included for O, and left out for the metals. The nuclear g-factors are 5.586 for ¹H, −0.758 for ¹⁷O, 1.231 for ¹¹⁵In, 1.344 for ⁶⁹Ga and 0.350 for ⁶⁷Zn, from PySCF's table. An atom's spin is that within its own sphere, so the atoms' spins add up to less than one, and H's small sphere holds only about 37% of a neutral H atom's. The spread is the share of the atoms over which the spin lies, by the participation ratio of their spins' sizes. The pattern's standard deviation is that in field of all the ESR lines together, resolved splittings included, from the couplings of all the cell's In, Ga and H, taken as those isotopes, over all directions, at a g of 2 and in a much greater field. It isn't one line's width, and where one nucleus gives most of it, ESR may see separate lines. In, Ga and Zn count as bonded to O within 2.65, 2.35 and 2.5 Å, and to H within 2.45, 2.2 and 2.25, and H to O within 1.3.", "film's_making": "The film is modelled by 7 cubic, periodic and stoichiometric cells of 156 atoms, with no surface and no hydrogen of their own. A learned potential cooled each from a melt, at 30 K/ps from 1,900 to 700 K, at no pressure. Most compositions were cooled more slowly, but those like this one then tend to crystallise. 1 more of this film's cells was dropped for beginning to crystallise. r²SCAN relaxed the cells to zero pressure, though a cube keeps a shear stress of about 1 GPa, and aged them: it put a vacancy (neutral, and +2) or a proton at each O, or a hydride beside each metal atom, relaxed, undid that and relaxed again, and kept any form that was over 0.04 eV lower with no O–O or metal–metal bond. A wider search can still find lower ones. A sputtered or ALD film isn't made so, and its structure may differ.", "known_errors": "Such a form is almost never the stable one, and many sites have none. Of about 2,100, 99% lay over the mean of the two neighbouring charges in HSE06, and a neutral H atom by 1.7 to 3.2 eV. In eight small radicals in r²SCAN, each element's largest principal values were on average within 3% of those of PySCF with all electrons. In another, whose spin lies in a p orbital of O, r²SCAN's isotropic part there was 50% too large, and HSE06's 4%. At a Zn with spin in its d shell, the core's term that is left out can exceed the isotropic coupling. In six defects' cells in r²SCAN, four k-points moved the largest isotropic coupling by at most 3%, though in three the gap closed, so a larger cell, which wasn't tried, might not hold the electron so. LAK's and HSE06's values are at r²SCAN's structure, and would differ at their own. No second code has repeated a film.", "lab_check": "Against the largest principal values at ten nuclei, of interstitial Zn in ZnSe, H in CaF₂, muonium in MgO and the radicals ZnH, GaO and InO, HSE06's median miss was 5%, with eight within 30%, which passes our bars of 15% and three quarters. r²SCAN's was 5%, and LAK's 6%. But the only Ga and In among them, in GaO and InO, were 46 and 68% too small in HSE06, 30 and 44% in r²SCAN, and 10 and 12% in LAK. We found no measured coupling of a vacancy, or in a film.", "series": "Hyperfine couplings: single H atoms in oxygen vacancies in amorphous Ga–Zn oxide (Ga:Zn = 1:2)", "cell": {"name": "cell 3, site 124, from a later search", "atoms_with_no_defect": "Ga24 Zn48 O84", "side_Å": 12.61, "film's_density_g/cm³": 5.14}, "charge": "0", "hydrogen_is": "H on metal", "metals_about_the_vacant_site_in_the_perfect_film": "GaZn3", "atoms_within_4_Å_of_the_defect_or_described_below,_by_their_numbers_in_this_cell,_xyz_in_Å": "the vacant site: 0.95 0.43 0.49; H 155: 0.00 0.00 0.00; Ga 17: 0.92 -0.61 -1.18; Zn 34: -1.15 0.29 1.57; Zn 24: 1.57 0.72 2.40; Zn 43: 3.08 1.23 0.33; O 111: 2.64 0.16 -1.41; O 74: 1.32 -2.36 -0.56; O 149: -0.07 -0.35 2.96; O 137: 0.08 -0.59 -2.78; O 110: -2.72 -0.47 0.82; O 90: -1.88 1.86 -1.29; O 124: 1.09 2.68 2.44; O 97: 0.80 2.26 -2.12; Ga 2: -3.05 0.57 -0.77; O 76: -1.61 2.15 1.98; O 130: -1.08 -2.94 1.23; Zn 59: -2.61 -2.25 -0.20; Zn 52: -1.58 3.12 0.24; O 93: 3.07 3.22 0.17; Ga 23: -0.11 -3.53 -0.26; Ga 11: 1.60 3.89 1.13; Zn 41: -1.56 -1.60 -2.87; Ga 14: 2.33 1.54 -2.74; Ga 13: -0.92 2.17 -2.89; O 114: -3.14 -0.96 -1.78; O 122: 3.72 -2.02 1.25; O 150: -1.38 -3.20 -1.59; Zn 49: -0.17 -2.46 2.98; O 128: 4.82 0.73 0.91; O 133: 2.56 0.63 4.06; Ga 21: 3.12 -2.77 -0.28; O 148: 0.05 4.30 0.13; Ga 20: -0.60 3.16 3.36; Zn 26: 3.86 4.01 -1.68", "electrons": "one more than O²⁻, OH⁻, H⁻ and H₂ need", "spin's_spread": {"r²SCAN": 0.042, "LAK": 0.042, "HSE06": 0.037}, "atom_with_the_most_spin_in_its_sphere": {"r²SCAN": "Zn 24", "LAK": "Zn 24", "HSE06": "Zn 24"}, "nuclei,_which_are_any_H_and_the_atoms_with_the_most_spin_or_contact_density": [{"nucleus": "¹H of atom 155", "neighbours_(and_how_many_O_each_metal_has)": "Ga at 1.62 Å (3 O), Zn at 1.97 Å (3 O); nearest O at 2.76 and 2.85 Å", "spin_in_s,_p_and_d": {"r²SCAN": "0.010 0.000 0.000", "LAK": "0.010 0.000 0.000", "HSE06": "0.008 0.000 0.000"}, "isotropic_coupling_MHz": {"r²SCAN": 39.3, "LAK": 40.5, "HSE06": 33.0}, "principal_values_MHz": {"r²SCAN": [35.9, 37.2, 44.6], "LAK": [37.3, 38.5, 45.8], "HSE06": [29.3, 30.5, 39.0]}}, {"nucleus": "⁶⁷Zn of atom 24", "neighbours": "O at 1.94, 2.02 and 2.04 Å; nearest metal Zn at 2.61 Å", "from_the_defect_Å": 2.03, "in_the_perfect_film": "O at 1.91, 1.99, 2.02 and 2.07 Å; nearest metal Zn at 2.62 Å", "moved_from_there_Å": 0.17, "spin_in_s,_p_and_d": {"r²SCAN": "0.084 0.073 0.001", "LAK": "0.087 0.076 -0.002", "HSE06": "0.089 0.074 0.002"}, "isotropic_coupling_MHz": {"r²SCAN": 379, "LAK": 379, "HSE06": 390}, "principal_values_MHz": {"r²SCAN": [367, 367, 405], "LAK": [365, 365, 405], "HSE06": [377, 377, 416]}}, {"nucleus": "⁶⁷Zn of atom 43", "neighbours": "O at 1.91, 2.00 and 2.09 Å; nearest metal Zn at 2.61 Å", "from_the_defect_Å": 2.27, "in_the_perfect_film": "O at 1.92, 1.96, 2.04 and 2.21 Å; nearest metal Zn at 2.84 Å", "moved_from_there_Å": 0.25, "spin_in_s,_p_and_d": {"r²SCAN": "0.070 0.066 0.010", "LAK": "0.071 0.068 0.008", "HSE06": "0.076 0.068 0.009"}, "isotropic_coupling_MHz": {"r²SCAN": 317, "LAK": 309, "HSE06": 332}, "principal_values_MHz": {"r²SCAN": [304, 305, 342], "LAK": [295, 296, 335], "HSE06": [319, 320, 358]}}, {"nucleus": "¹⁷O of atom 124", "neighbours_(and_how_many_O_each_metal_has)": "Ga at 1.86 Å (4 O), Ga at 1.98 Å (5 O), Zn at 2.02 Å (3 O)", "from_the_defect_Å": 2.98, "in_the_perfect_film": "Ga at 1.86 Å (4 O), Ga at 2.01 Å (5 O), Zn at 2.07 Å (4 O), Zn at 2.37 Å (4 O)", "moved_from_there_Å": 0.07, "spin_in_s,_p_and_d": {"r²SCAN": "0.006 0.051 0.000", "LAK": "0.006 0.052 0.000", "HSE06": "0.006 0.048 0.000"}, "isotropic_coupling_MHz": {"r²SCAN": -52.0, "LAK": -53.5, "HSE06": -52.4}, "principal_values_MHz": {"r²SCAN": [-41.8, -42.0, -72.2], "LAK": [-43.6, -44.0, -72.7], "HSE06": [-42.5, -42.8, -71.9]}}, {"nucleus": "¹⁷O of atom 128", "neighbours_(and_how_many_O_each_metal_has)": "Ga at 1.81 Å (4 O), Zn at 1.91 Å (3 O), Zn at 1.93 Å (4 O)", "from_the_defect_Å": 3.91, "in_the_perfect_film": "Ga at 1.82 Å (4 O), Zn at 1.92 Å (4 O), Zn at 1.95 Å (4 O)", "moved_from_there_Å": 0.17, "spin_in_s,_p_and_d": {"r²SCAN": "0.004 0.036 0.000", "LAK": "0.004 0.038 0.000", "HSE06": "0.004 0.033 0.000"}, "isotropic_coupling_MHz": {"r²SCAN": -35.6, "LAK": -36.2, "HSE06": -35.5}, "principal_values_MHz": {"r²SCAN": [-28.2, -28.5, -50.2], "LAK": [-28.9, -29.1, -50.6], "HSE06": [-28.4, -28.8, -49.3]}}, {"nucleus": "⁶⁹Ga of atom 20", "neighbours": "O at 1.89, 1.91, 1.95, 1.98 and 1.99 Å; nearest metal Zn at 2.76 Å", "from_the_defect_Å": 4.26, "in_the_perfect_film": "O at 1.88, 1.90, 1.95, 1.97 and 2.01 Å; nearest metal Zn at 2.75 Å", "moved_from_there_Å": 0.02, "spin_in_s,_p_and_d": {"r²SCAN": "0.002 0.001 0.001", "LAK": "0.002 0.001 0.001", "HSE06": "0.002 0.001 0.001"}, "isotropic_coupling_MHz": {"r²SCAN": 38.8, "LAK": 34.2, "HSE06": 31.4}, "principal_values_MHz": {"r²SCAN": [37.1, 37.5, 41.7], "LAK": [32.5, 32.8, 37.3], "HSE06": [29.8, 30.1, 34.2]}}, {"nucleus": "⁶⁷Zn of atom 26", "neighbours": "O at 1.90, 2.00, 2.05 and 2.16 Å; nearest metal Zn at 2.78 Å", "from_the_defect_Å": 5.09, "in_the_perfect_film": "O at 1.90, 1.99, 2.05 and 2.20 Å; nearest metal Zn at 2.78 Å", "moved_from_there_Å": 0.03, "spin_in_s,_p_and_d": {"r²SCAN": "0.002 0.001 0.001", "LAK": "0.002 0.001 0.001", "HSE06": "0.002 0.001 0.000"}, "isotropic_coupling_MHz": {"r²SCAN": 9.0, "LAK": 7.4, "HSE06": 7.3}, "principal_values_MHz": {"r²SCAN": [8.7, 8.9, 9.5], "LAK": [7.1, 7.2, 7.9], "HSE06": [7.0, 7.1, 7.7]}}], "ESR_pattern's_standard_deviation_mT": {"whole": {"r²SCAN": 2.1, "LAK": 2.0, "HSE06": 1.8}, "without_the_nucleus_that_adds_most": {"r²SCAN": 1.5, "LAK": 1.5, "HSE06": 1.2}}, "run_times": ["r²SCAN single point with spin, and hyperfine couplings, in VASP (156 atoms): 912 s on 16 vCPUs (Intel Xeon).", "LAK single point with spin, and hyperfine couplings, in VASP (156 atoms): 1,231 s on 16 vCPUs (AMD EPYC).", "HSE06 single point with spin, and hyperfine couplings, in VASP (156 atoms): 3,584 s on 32 vCPUs (AMD EPYC)."]}